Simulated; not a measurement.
{"formula": "K2SrF4", "space_group": "Pbam", "property": "electric field gradients and quadrupole couplings", "method": {"name": "r²SCAN", "program": "dft", "known_error": "In our tests on 74 crystals, 83 quadrupole couplings of various elements lay typically 10% from the measured ones, and within 25% four times in five, though small ones can be far off."}, "notes": ["The gradients are for atoms at rest. Vzz is the tensor's principal value of largest size. A coupling is the size of eQVzz/h, for the isotope's tabulated quadrupole moment Q (Stone, IAEA, INDC(NDS)-0833, 2021). A site's number counts its element's sites in the structure's order.", "The remaining notes are on the crystal's structure and ground state.", "The gap of a halide in r²SCAN is typically 25 to 35% too narrow, by our tests."], "values": {"sites": {"K": {"Vzz_1e21_V_per_m2": 1.58, "asymmetry": 0.59, "Vzz_axis": "along b", "isotope": "39K", "quadrupole_coupling_size_MHz": 2.3, "highest_NQR_line_MHz": 1.21}, "Sr": {"Vzz_1e21_V_per_m2": 7.15, "asymmetry": 0.03, "isotope": "87Sr", "quadrupole_coupling_size_MHz": 52.7, "highest_NQR_line_MHz": 8.79}, "F1": {"Vzz_1e21_V_per_m2": -0.61, "asymmetry": 0.16}, "F2": {"Vzz_1e21_V_per_m2": 0.171, "asymmetry": 0.78}}}, "structure": {"cell": {"a": 6.427, "b": 10.79, "c": 3.814}, "sites": [["K", "4g", 0.0594, 0.3183, 0], ["Sr", "2b", 0, 0, 0.5], ["F", "4g", 0.2246, 0.0421, 0], ["F", "4h", 0.1541, 0.7988, 0.5]], "relaxed_in": "r²SCAN", "starting_structure": "a calculated one from the Alexandria database"}, "ground_state": {"method": "r²SCAN", "program": "dft", "energy_above_hull_meV_per_atom": 42, "magnetic_order": "none"}, "run_times": {"this_property": ["r²SCAN single point with electric field gradients (14 atoms, 144 k-points): 14 s on 4 vCPUs (Intel Xeon)."]}}